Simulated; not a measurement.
{"formula": "ZrCo2Al5", "space_group": "I4/mmm", "property": "plasma frequency and Fermi velocity", "method": {"name": "r²SCAN", "program": "The DFT code and BoltzTraP2 26.3.1", "known_error": "In our tests on 28 metals, its plasma frequencies missed the measured ones by 13% in the median and were mostly too high, most of all in the magnets Fe and FeSn, at 1.7 and 2.6 times the measured."}, "notes": ["BoltzTraP2 interpolated the bands from 1066 irreducible k-points. The sums over the Fermi surface are at 300 K, without spin–orbit coupling. The plasma frequency is Drude's, unscreened. All electrons are taken to have one mean free path λ, which isn't calculated. Correlations that make electrons heavier are left out.", "These are the figures of the magnetic order that is given, and can change much with that order.", "The remaining notes are on the crystal's structure and ground state.", "r²SCAN puts the magnetic metals Cr, Fe and Co too low in energy beside many of their compounds, so one that has been made can seem unstable, most of all where that element is among its competing phases."], "caution": "The crystal's structure or ground state is in some doubt; see the notes after the results.", "values": {"plasma_frequency_eV": 3.3, "rms_fermi_velocity_1e5_m_per_s": 3.89, "resistivity_times_mean_free_path_1e-16_ohm_m2": 18.9, "lowest_plasma_frequency_eV": 2.35, "highest_plasma_frequency_eV": 3.68, "resistivity_times_mean_free_path_along_best_axis_1e-16_ohm_m2": 15.3, "resistivity_times_mean_free_path_along_worst_axis_1e-16_ohm_m2": 34.9, "spin_polarisation_of_current_percent": 5}, "structure": {"cell": {"a": 3.959, "c": 14.611}, "sites": [["Zr", "2a", 0, 0, 0], ["Co", "4e", 0, 0, 0.2408], ["Al", "2b", 0, 0, 0.5], ["Al", "8g", 0, 0.5, 0.1509]], "relaxed_in": "r²SCAN", "starting_structure": "a calculated one, made by putting other elements into a structure from the Materials Project or the Crystallography Open Database and relaxing it with the learned potential PET-OMat"}, "ground_state": {"method": "r²SCAN", "program": "dft", "energy_above_hull_meV_per_atom": 14, "magnetic_order": "ferromagnetic", "kind_of_order_is_decided_in_this_method": false}, "notes_on_the_results": {"notes": ["The plasma frequency is 3.68 eV in the ab plane and 2.35 along c, with a root mean square of 3.30.", "The resistivity times λ is 15.3 × 10⁻¹⁶ Ω m² in the ab plane and 34.9 along c, with a harmonic mean of 18.9.", "The mean plasma frequency is 2.39 eV for the majority spin and 2.27 eV for the minority spin, which add in squares. In these sums the two spins have 0.23 and 0.16 states per eV and atom, with root-mean-square velocities of 3.67 and 4.18 × 10⁵ m/s. With one relaxation time, the current's spin polarisation is 5%, in favour of the majority spin.", "The remaining notes are on the crystal's structure and ground state.", "The magnetic order is undecided, since the lowest states are too close to rank with confidence. DFT often gives a metal weak moments that the real one lacks, so this one's may not be real."]}, "run_times": {"this_property": ["r²SCAN single point with band energies, 8 runs (8 atoms, 784 k-points, spin-polarised): from 10 s (bands at 87 k-points) to 18 s (bands at 320 k-points) on 16 vCPUs (AMD EPYC), summing to 2.0 min.", "BoltzTraP2, band interpolation and Boltzmann transport, 4 runs (8 atoms, 11 bands): from 7 s (87 irreducible k-points) to 13 s (1,066 irreducible k-points) on 4 vCPUs (AMD EPYC), summing to 37 s.", "Together these used 34 vCPU-minutes."]}}